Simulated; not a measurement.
{"formula": "Sr6PtN", "space_group": "C2/m", "property": "relaxed structure and formation energy", "method": {"name": "r²SCAN+rVV10", "program": "our DFT code", "known_error": "On layered crystals in our tests, it missed measured formation enthalpies by 0.08 eV per atom and volumes by 1.9% on average. Its competing phases and elements may have used any of our builds. Put on one zero, their energies agreed within 0.13 meV per atom in nine of ten, but about one magnetic run in fifty ended in another state."}, "notes": ["A learned potential took the relaxation's first steps, and DFT finished it. No distortion of lower symmetry was looked for, except any that an order of spins or orbitals brings, so the crystal may be unstable against one.", "The values with spin–orbit coupling rest on a further run, with no atom moved and the spins started along c. All the others leave it out. In our tests on six compounds, our DFT code and VASP differed by 0.01 eV per atom on average in the coupling's effect on the formation energy.", "The hull is built from a list of measured and predicted phases of these elements, in the same method. Most of those were relaxed by a learned potential and then loosely by DFT, which in a few left the potential's cell as it was.", "In our tests the cohesive energies of 22 transition metals missed by 0.4 eV per atom on average, and a compound carries its elements' errors in proportion.", "The states at the Fermi level are averaged over about 0.1 eV.", "A label such as Sr1 counts that element's sites, in the structure's order.", "The formation energy is relative to fcc Sr (ferromagnetic in r²SCAN+rVV10, unlike the real metal; the moments lower that metal by about 8 meV per Sr atom), fcc Pt and N₂ molecules.", "Our list of phases has no other structure of this formula, so none was compared."], "caution": "Some of these results are doubtful; see the notes after them.", "values": {"formation_energy_eV_per_atom": -0.472, "energy_above_hull_meV_per_atom": 71, "cohesive_energy_eV_per_atom": 3.29, "band_gap_eV": 0.0, "states_at_fermi_level_per_eV_per_atom": 0.63, "unenhanced_sommerfeld_coefficient_mJ_per_K2_per_mol_of_atoms": 1.49, "density_g_per_cm3": 4.02, "volume_Å3_per_atom": 37.9, "magnetic_order": "ferromagnetic", "kind_of_order_is_decided_in_this_method": false, "net_moment_μB_per_formula_unit": 0.52, "formation_energy_with_spin_orbit_eV_per_atom": -0.454, "band_gap_with_spin_orbit_eV": 0.0, "dimensions_of_bonding": 2, "is_polar": false, "nearest_neighbours_Å": {"Sr–N": 2.64, "Sr–Pt": 2.95}, "neighbours": {"Sr1": "1 N at 2.64 Å and 1 Pt at 3.08 Å (N–Sr–Pt 177°)", "Sr2": "1 N at 2.65 Å and 1 Pt at 2.95 Å (N–Sr–Pt 97°)", "Pt": "6 Sr (4 at 2.95 and 2 at 3.08 Å) [octahedron, angles 78 to 102°]", "N": "6 Sr (2 at 2.64 and 4 at 2.65 Å) [NSr₆ octahedron]"}, "shortest_distances_of_other_pairs_Å": {"Sr–Sr": 3.69}, "lowest_mixture_of_other_formulas": [{"formula": "Sr6Pt", "space_group": "Pnma", "share_of_atoms": 0.398, "formation_energy_eV_per_atom": -0.323, "structure_is_from": "Alexandria"}, {"formula": "Sr2N", "space_group": "R-3m", "share_of_atoms": 0.375, "formation_energy_eV_per_atom": -0.724, "structure_is_from": "the Materials Project"}, {"formula": "Sr7Pt3", "space_group": "Pnma", "share_of_atoms": 0.227, "formation_energy_eV_per_atom": -0.628, "structure_is_from": "the Materials Project"}], "energy_above_that_mixture_meV_per_atom": 71}, "structure": {"cell": {"a": 7.153, "b": 12.642, "c": 7.029, "beta": 107.44}, "sites": [["Sr", "4i", 0.2595, 0, 0.7203], ["Sr", "8j", 0.2163, 0.3539, 0.7365], ["Pt", "2a", 0, 0, 0], ["N", "2d", 0, 0.5, 0.5]], "relaxed_in": "r²SCAN+rVV10", "before_relaxation": {"source": "a calculated one from the Alexandria database", "space_group": "C2/m", "cell": {"a": 7.203, "b": 12.693, "c": 7.108, "beta": 107.21}, "sites": [["Sr", "4i", 0.2593, 0, 0.7221], ["Sr", "8j", 0.2174, 0.3535, 0.7349], ["Pt", "2a", 0, 0, 0], ["N", "2d", 0, 0.5, 0.5]]}}, "notes_on_the_results": {"notes": ["The strongest bonds, judged by their lengths, form layers, and the shortest contact between those is Sr–Sr at 4.38 Å.", "The magnetic order is undecided, since no order with opposed spins was tried. DFT often gives a metal weak moments that the real one lacks, so this one's may not be real.", "Its states at the Fermi level have no value with spin–orbit coupling, since the ground state and the further runs with it and without it don't all have the same net moment, which may or may not be the coupling's doing.", "The Sr–Sr contact of 4.38 Å isn't counted as a bond, but is at most 5% longer than the bonds in Sr metal, so the crystal's bonding may well be three-dimensional after all."]}, "run_times": {"relaxation_and_ground_state": ["The learned potential PET-MAD, first guess at the structure, which DFT may not use (8 atoms): 16 s on 4 vCPUs (Intel Xeon).", "Our DFT code, r²SCAN+rVV10 single point, 2 runs (8 atoms): 15 s (5×5×5 k-mesh, light settings) and 42 s (36 k-points, spin-polarised) on 4 vCPUs (Intel Xeon).", "Our DFT code, r²SCAN+rVV10 single point, 2 runs (8 atoms, 5×5×5 k-mesh, spin-polarised, light settings): 10 to 15 s each on 16 vCPUs.", "Our DFT code, r²SCAN+rVV10 relaxation, 2 runs (8 atoms, spin-polarised): 52 s (135 k-points, 6 steps) and 70 s (288 k-points, 5 steps) on 16 vCPUs (AMD EPYC).", "Our DFT code, r²SCAN+rVV10 single point with band energies (8 atoms, 288 k-points, bands at 260 k-points, spin-polarised): 55 s on 16 vCPUs (Intel Xeon).", "Our DFT code, r²SCAN+rVV10 single point with density of states (8 atoms, 4×4×4 k-mesh, 8×8×8 k-mesh for the density of states, spin-polarised): 24 s on 16 vCPUs (AMD EPYC).", "Our DFT code, r²SCAN+rVV10+SOC single point with density of states (8 atoms, 4×4×4 k-mesh, 8×8×8 k-mesh for the density of states): 1.7 min on 16 vCPUs (Intel Xeon).", "Together these used 92 vCPU-minutes."]}}